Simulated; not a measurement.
{"film": "amorphous Y₂O₃", "guest": "Cr", "charge": "+3", "method": "Plane-wave PAW DFT in our DFT code, at Γ, in fixed periodic cells with one added atom of the guest. Many starts were proposed by a learned potential, and r²SCAN found every structure here, with a cutoff of 330 eV, coarse grids and a held total spin. Energies are single points at those structures, with a free spin and the program's search for lower electronic states, in r²SCAN, r²SCAN+rVV10 and PBEsol at 570 eV, and in HSE06 and DD-PBE0 at 510 eV. (The cutoffs are smooth, and the program's warnings quote their upper ends, 10% higher.) Another method may prefer another site, spin or path than r²SCAN's. DD-PBE0 is PBE0 with 1/ε∞ of exact exchange, here 0.26. A full shell with a wide gap was tested for a magnetic state only in r²SCAN. There is no spin–orbit coupling, and no thermal or zero-point term. A cell's highest filled and lowest empty Kohn–Sham levels are given where they lie at the guest, shifted for its images, which can put them outside the gap.", "cells": "The film is modelled by 6 periodic cells, with no surface, which were chosen from 12 for a low energy and a wide gap. First the learned potential PET-MAD-S 1.6 quenched them from the melt at a median rate of about 600 K/ps, with springs to keep hot anions from pairing. r²SCAN, in an earlier build of our DFT code, then aged each by keeping whichever of over 100 local disturbances lowered it, and r²SCAN+rVV10 relaxed it to zero stress. This record uses 1 of them. Cell 1 is left out, as its film partly crystallised during the searches.", "check_against_measurements": "This film and charge haven't been checked. In the method's main check, which it missed, singly charged ions' barriers in SiO₂ and As₂Se₃ were about a quarter too low. Six looser comparisons were from 56% too low to 31% too high, and four disputed or doubtful measurements were missed by factors of 2 to 9.", "known_errors": "Cells' barriers scatter by a median 21% of their mean. A missed chain leaves a barrier too high, and a missed site too low. Searched twice as hard from another seed, 11 barriers under 2.8 eV moved by a mean of 7% (37% at worst). Higher ones are usually too high: 11 moved by a mean of 12% (39% at worst), mostly downwards. The RPA, at r²SCAN's structures, differed from 113 full shells' barriers by a mean of 4%, and VASP's r²SCAN from 14 barriers by 1%. In cells four times as large, 9 barriers at charge +1 moved by a mean of 1.4%, and 3 other saddles weren't found again. Real films have rarer and deeper traps, and other defects, than a few small cells do.", "film_alone": {"atoms_in_a_cell": {"O": 63, "Y": 42}, "density_g_per_cm3": 5.19, "r²SCAN_permittivity_at_Γ_as_a_median_of_three_cells": {"static": 17.87, "optical": 3.85}, "gap_at_Γ_eV": {"r²SCAN": 4.22, "r²SCAN+rVV10": 4.15, "PBEsol": 3.64, "HSE06": 5.21, "DD-PBE0": 6.03}}, "definitions": "A cell's barrier is the highest top on the lowest chain of hops found that takes the guest from its lowest site to a site at least 10 Å away, and counts from the lowest site. The search, in r²SCAN, pulled the guest from the low sites in many directions, ran elastic bands between some of them, converged the saddles that mattered, and relaxed to both sides of each. The other methods were run only at the first site and r²SCAN's one or two highest tops, so they can miss their own highest. It's that atom's own barrier, with no field and no other defect. The charge is the whole cell's, and the barrier has no correction for its images. The film's strain energy is that of its atoms as they stand, with the guest taken away, over the untouched film. Its lasting change compares the last site with the first, each emptied and relaxed. Two of the film's atoms count as bonded up to 0.33 Å over their covalent radii's sum, unless both are Si, Ge, B or P and they share two or more N, O or C neighbours. A bond is listed as broken or made only if their distance also changes by over 0.5 Å, and a metal's contacts with metals, Si or Ge aren't listed.", "this_charge's_mean_energy_over_the_stablest_at_mid-gap_eV": {"r²SCAN": 0.0, "HSE06": 0.0}, "mean_barrier_eV": {"r²SCAN": 2.93, "r²SCAN+rVV10": 2.96, "PBEsol": 2.38, "HSE06": 2.76, "DD-PBE0": 2.8}, "methods_spread_percent_of_r²SCAN's": 20, "rates": {"about": "log₁₀ of the rate a second of such a move, from each method's mean barrier, with an assumed prefactor of 10¹³ a second, no field, and the film and the charge unchanged. An error of 0.2 eV is 1.5 powers of ten at 400 °C.", "100 °C": {"r²SCAN": -26.6, "r²SCAN+rVV10": -27.0, "PBEsol": -19.1, "HSE06": -24.3, "DD-PBE0": -24.8, "r²SCAN's_slowest_and_fastest_cells": [-26.6, -26.6]}, "400 °C": {"r²SCAN": -8.9, "r²SCAN+rVV10": -9.2, "PBEsol": -4.8, "HSE06": -7.7, "DD-PBE0": -8.0, "r²SCAN's_slowest_and_fastest_cells": [-9.0, -9.0]}}, "by_cell": {"cell 2": {"search": "25 paths that a learned potential proposed, 477 pulls and 25 bands met 312 sites and 104 converged saddles, in 29,661 force calls, of which the last 5,254 gained little or nothing. It had gone on from a lower site that was found after it first ended.", "barrier_eV": {"r²SCAN": 2.93, "r²SCAN+rVV10": 2.96, "PBEsol": 2.38, "HSE06": 2.76, "DD-PBE0": 2.8}, "r²SCAN": {"lowest_site": {"film's_bonds_changed": {"broken": {"Y–O": 14}, "made": {"Y–O": 18}}, "neighbours_Å": "O 1.91, O 1.92, O 1.95, O 2.02, O 2.08", "guest's_Bader_charge_e": 1.78, "cell's_moment_μB": 3.0, "guest's_Hirshfeld_moment_μB": 2.64, "highest_filled_level": {"over_the_film's_valence_edge_eV": 0.81, "share_on_the_guest": 0.64}, "lowest_empty_level": {"over_the_film's_valence_edge_eV": 2.62, "share_on_the_guest": 0.64}, "film's_strain_energy_eV": 6.29, "atoms_within_3.6_Å_of_the_guest_xyz": "O -0.51 -1.27 1.33; O 1.72 0.63 0.58; O 0.01 -1.49 -1.27; O -0.38 1.06 -1.67; O -0.88 1.49 1.16; Y -1.76 2.47 -0.68; Y -1.94 -0.71 -2.39; Y -1.70 0.11 2.72; Y 1.02 -3.08 -0.09; Y 1.13 2.30 2.14"}, "highest_top": {"distance_from_the_lowest_site_Å": 8.6, "film's_bonds_changed_since_then": {"broken": {"Y–O": 22}, "made": {"Y–O": 19}}, "neighbours_Å": "O 1.81, O 1.87, O 1.92, O 2.03, O 2.64, Y 2.69", "guest's_Bader_charge_e": 1.66, "cell's_moment_μB": 3.0, "guest's_Hirshfeld_moment_μB": 2.6, "highest_filled_level": {"over_the_film's_valence_edge_eV": 0.52, "share_on_the_guest": 0.6}, "lowest_empty_level": {"over_the_film's_valence_edge_eV": 2.19, "share_on_the_guest": 0.59}, "film's_strain_energy_eV": 6.79, "atoms_within_3.6_Å_of_the_guest_xyz": "O 0.73 -1.28 1.06; O -1.36 -0.20 -1.27; O 0.97 1.08 -1.26; O 0.41 1.28 1.52; O -2.13 0.15 1.55; Y -0.24 2.68 -0.02; O 0.53 -2.36 -1.80; Y 0.35 -0.48 -2.99; Y -0.74 -1.16 2.75; Y 2.53 0.36 1.72; Y -2.93 -1.35 0.01; Y -0.11 -3.41 0.15; O -1.78 -2.75 1.44"}, "hops": [{"top_eV": 2.76, "neighbours_at_the_top_Å": "O 1.86, O 1.89, O 1.92, O 2.04, O 2.63, Y 2.77", "next_site_eV": 0.99, "neighbours_there_Å": "O 1.89, O 1.93, O 1.95, O 1.97, O 2.04", "guest_moves_Å": 3.2, "film's_largest_move_Å": 2.0, "lesser_sites_passed": 7}, {"top_eV": 2.59, "top_is": "the highest point of a pull or a band, as no saddle converged", "neighbours_at_the_top_Å": "O 1.88, O 1.94, O 1.97, O 2.09, O 2.12", "next_site_eV": 0.34, "neighbours_there_Å": "O 1.92, O 1.94, O 1.95, O 1.96, O 1.98", "guest_moves_Å": 2.4, "film's_largest_move_Å": 1.7, "lesser_sites_passed": 2}, {"top_eV": 2.35, "top_is": "the highest point of a pull or a band, as no saddle converged", "neighbours_at_the_top_Å": "O 1.85, O 1.86, O 1.88, O 2.10, O 2.59", "next_site_eV": -0.01, "neighbours_there_Å": "O 1.91, O 1.96, O 1.99, O 2.00, O 2.03", "guest_moves_Å": 2.7, "film's_largest_move_Å": 1.3, "lesser_sites_passed": 2}, {"top_eV": 2.69, "neighbours_at_the_top_Å": "O 1.75, O 1.85, O 1.87, O 2.36", "next_site_eV": 1.83, "neighbours_there_Å": "O 1.80, O 1.97, O 2.00, O 2.00, O 2.13", "guest_moves_Å": 1.8, "film's_largest_move_Å": 1.5, "lesser_sites_passed": 2}, {"top_eV": 2.93, "neighbours_at_the_top_Å": "O 1.81, O 1.87, O 1.92, O 2.03, O 2.64, Y 2.69", "next_site_eV": 1.95, "neighbours_there_Å": "O 1.89, O 1.95, O 2.00, O 2.12, O 2.21", "guest_moves_Å": 1.7, "film's_largest_move_Å": 2.7, "lesser_sites_passed": 2}, {"top_eV": 2.5, "neighbours_at_the_top_Å": "O 1.86, O 1.97, O 1.98, O 2.02", "next_site_eV": 1.97, "neighbours_there_Å": "O 1.90, O 1.99, O 2.00, O 2.02, O 2.03", "guest_moves_Å": 0.8, "film's_largest_move_Å": 1.4, "lesser_sites_passed": 1}], "film's_bonds_changed_at_the_end": {"broken": {"Y–O": 26}, "made": {"Y–O": 22}}, "lasting_change_in_the_film_eV": -0.23}}}, "run_times": ["further relaxations at one charge, in r²SCAN at the searches' cutoff, in our DFT code (106 atoms): 137 s on one H100.", "a stretch of the search for hops, in r²SCAN at the searches' cutoff, in our DFT code, 5 runs (106 atoms): 748 to 1,443 s each on one H100.", "searches for saddles and their ends with a learned potential, and not DFT, 4 runs (106 atoms): 688 to 713 s each on one shared H100.", "saddles from proposed paths, in r²SCAN at the searches' cutoff, in our DFT code, 2 runs (106 atoms): 567 to 586 s each on one H100.", "bands that could complete a lower chain, in r²SCAN at the searches' cutoff, in our DFT code, 3 runs (106 atoms): 65 to 107 s each on one H100.", "relaxations of the film with the guest taken out, in r²SCAN at the searches' cutoff, in our DFT code, 2 runs (105 atoms): 304 to 552 s each on 4 vCPUs (AMD EPYC 9755).", "single points in r²SCAN, with the search for lower states, in our DFT code, 5 runs (105 to 106 atoms): 163 to 1,036 s each on 8 vCPUs (AMD EPYC 9755).", "single points in r²SCAN, then r²SCAN+rVV10, then PBEsol, with the search for lower states, in our DFT code, 3 runs (106 atoms): 254 to 691 s each on 8 vCPUs (AMD EPYC 9755).", "single points in HSE06, then DD-PBE0, with the search for lower states, in our DFT code, 3 runs (106 atoms): 28 to 42 s each on one H100."]}